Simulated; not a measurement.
{"step": "MoO(NH)(OH)* → MoO(H2O)N*", "face": "β-Mo₂N(001)", "about": "Part of a network of reactions for the thermal atomic layer deposition of Mo2N on itself. The slab was cut from the crystal at rev-vdW-DF2's lattice (a = 4.244, c = 7.987 Å), and is 10.3 Å thick, with its lowest 67% of atoms held and Mo and N outermost. In rev-vdW-DF2 it had the lowest surface energy of 12 endings with the film's own formula, of 8 low-index faces that aren't polar, each in its smallest cell. In rev-vdW-DF2's tests of this slab with Cl, CO and an adatom, a finer k-mesh than the energies' moved an energy of adsorption by up to 0.03 eV (1.3%), a wider cell (where the site was the same) by 0.01 eV (0.4%), and more held layers by 0.01 eV (0.6%), where the percentages are of those energies' mean size. In rev-vdW-DF2 3.5% of the bulk crystal's phonon modes are imaginary, down to 125i cm⁻¹, so it may distort, though this slab didn't. By that functional's static energies this ending would take up more N wherever the film is stable, so a lone fragment here binds to a face that would probably be partly covered. Vibrations are taken on a rigid slab, so by the reduced mass the stretch of a bond to one of its N, other than H's, can be a quarter or more too low. The film is taken to be this form of the crystal, though it may grow in another, or be amorphous.", "method": "Plane-wave PAW DFT in our DFT code. rev-vdW-DF2 made the structures and vibrations, from starts that learned potentials proposed, and r²SCAN+rVV10, optB88-vdW and RPBE are single points on those structures. optB88-vdW is close kin to rev-vdW-DF2, so their agreement shows little, and RPBE has no dispersion, so it binds large fragments too weakly. A star marks what is adsorbed. Each fragment is alone in its cell on a clean face, where a film that grows is crowded and rough. Energies are electronic, with no zero-point energy unless they say so. The slab is Mo72N36, with its lowest 72 atoms held, in a cell of 1.08 nm² by 27.5 Å, with a dipole correction. Its k-mesh is 2×2 shifted for structures and 3×3 shifted for energies, which are extrapolated from a Gaussian smearing of 0.2 eV. Each energy had a search for lower electronic states. rev-vdW-DF2's also tested for a magnet, and the other methods have spin only where it found one. Wavenumbers are with the slab held still, so by the reduced mass the stretch of a bond to one of its atoms is too low, by up to about half where that atom is much the lighter. Reactants and products are each at their lowest found, and apart, from runs that aren't among those timed here. Atoms count as bonded within 1.22 times the sum of their covalent radii plus 0.1 Å, and hollows of different stacking aren't told apart.", "search": "The learned potential PET-MAD began 18 scans and 40 guesses with the bonds half made, and refined the lowest, which it also tried at 24 other places. Another learned potential climbed from 32 copies of the lowest tops. DFT tried 3 of the lowest paths, and a lower one may exist. Moves between sites and conformers are taken to be faster than the step. One calculator jumped between all these structures, which is the likely cause of any warning on its trajectory's energy.", "known_errors": ["Against 15 barriers of small molecules on Ru, Rh, Ir and NiAl, derived from measurements (three are those of functionals that match molecular beams, one of them RPBE), the mean absolute error was 0.41 eV (46% of the mean size) in rev-vdW-DF2, 0.50 (55%) in r²SCAN+rVV10, 0.35 (39%) in optB88-vdW and 0.16 (18%) in RPBE. On average rev-vdW-DF2 put the 7 from the gas 0.56 eV (77%) too low, the 5 splittings on the surface 0.29 eV (31%) too low and the 3 recombinations 0.28 eV (22%) too high. In rev-vdW-DF2, 29 differences between them of over 0.2 eV (0.87 on average) were 58% off, and 86% had the right sign. So rev-vdW-DF2 missed our pass mark (0.2 eV and 25%, with differences under 50% off and 85% right in sign). RPBE met it. Trends between faces are barely tested. No measured case had a halogen, a precursor or a large ligand, or was on Mo or a silicide.", "In all 26 whole reactions that were checked against tabulated enthalpies (of metal halides, carbonyls and RuO₄), all four methods put the way from the gaseous precursor to the film too far uphill, by a mean 1.6 to 1.9 eV a molecule (47% to 57% of the mean size). Their spread doesn't show this error, and how it's shared among the steps is unknown.", "A random 162 steps were searched again on PET-MAD alone, about three times as hard and from another seed. In rev-vdW-DF2 its top was over 0.1 eV lower (about 14% of a typical barrier) in 24, and that much higher in 11. Only 10 of the lower ones were converged saddles that lead to the products, and those were at most 0.5 eV lower.", "As a test of the program alone, VASP made r²SCAN+rVV10 single points on the same structures for 1099 steps of smaller fragments without spin. Its barriers differed from our DFT code's by a mean 0.004 eV (0.6% of their mean size), and by at most 0.03."], "outcome": "The top is a saddle that was converged on DFT's forces, with a negative curvature along its mode. DFT relaxations from its two sides gave the structures before and after it. Those could stop at 0.05 eV/Å, so either may be a shelf and no true minimum.", "top_above_the_reactants_eV": {"rev-vdW-DF2": 1.62, "r²SCAN+rVV10": 1.65, "optB88-vdW": 1.69, "RPBE": 1.42, "range": "0.27 eV, 17% of their mean size (0.07 eV without RPBE)"}, "reaction_energy_eV": {"rev-vdW-DF2": 0.98, "r²SCAN+rVV10": 1.08, "optB88-vdW": 1.01, "RPBE": 0.97, "range": "0.11 eV, 11% of their mean size (0.10 eV without RPBE)", "signs": "agree"}, "rates": {"about": "By transition-state theory, at kT/h over the highest in free energy of the top and the two sides, with no tunnelling, diffusion or count of equivalent paths. Where two fragments meet, a constant is per site, and is to be multiplied by both coverages. The adsorbate's atoms vibrate harmonically on a rigid slab, with imaginary modes and those under 50 cm⁻¹ raised to that, which understates the entropy of what is loosely bound.", "°C": [200, 300, 400], "forward": {"rev-vdW-DF2_zero_point_change_to_the_top_eV": -0.13, "rev-vdW-DF2_prefactor_over_the_top_at_300_°C_per_s": "1.6e+13", "log10_rate_constant_per_s": {"rev-vdW-DF2": [-2.8, 0.1, 2.1], "r²SCAN+rVV10": [-3.1, -0.2, 1.8], "optB88-vdW": [-3.5, -0.5, 1.6], "RPBE": [-0.6, 1.9, 3.6], "range": [2.9, 2.4, 2.0], "range_without_RPBE": [0.7, 0.6, 0.5]}}, "backward": {"rev-vdW-DF2_zero_point_change_to_the_top_eV": -0.13, "rev-vdW-DF2_prefactor_over_the_top_at_300_°C_per_s": "2.6e+12", "log10_rate_constant_per_s": {"rev-vdW-DF2": [6.9, 7.9, 8.6], "r²SCAN+rVV10": [7.6, 8.5, 9.1], "optB88-vdW": [6.5, 7.6, 8.3], "RPBE": [9.0, 9.6, 10.1], "range": [2.5, 2.0, 1.8], "range_without_RPBE": [1.1, 0.9, 0.8]}}}, "in_rev-vdW-DF2": {"apart": {"MoO(NH)(OH)*": "Mo to 4 Mo; N to 1 Mo; O to 1 Mo (×2)", "MoO(H2O)N*": "Mo to 4 Mo; N to 2 Mo; O to 1 Mo"}, "along_the_path": {"before": {"eV_against_the_top_on_the_structures_mesh": -1.12, "parting_N2–H3_Å": 1.02, "forming_H3–O4_Å": 2.81, "bonded": "Mo to 4 Mo; N to 1 Mo; O to 1 Mo"}, "top": {"eV_against_the_top_on_the_structures_mesh": 0.0, "parting_N2–H3_Å": 1.26, "forming_H3–O4_Å": 1.28, "bonded": "Mo to 4 Mo; N to 1 Mo; O to 1 Mo"}, "after": {"eV_against_the_top_on_the_structures_mesh": -0.38, "parting_N2–H3_Å": 2.41, "forming_H3–O4_Å": 0.98, "bonded": "Mo to 4 Mo; N to 1 Mo; O to 1 Mo"}}, "at_the_top": {"bonds_to_the_slab_Å": {"Mo1–Mo(s)": [2.65, 2.66, 2.69, 2.69], "N2–Mo(s)": [1.87], "O6–Mo(s)": [1.98]}, "own_bonds_Å": {"Mo1–N2": 2.01, "Mo1–H3": 2.13, "N2–H3": 1.26, "Mo1–O4": 2.14, "O4–H5": 0.97, "Mo1–O6": 1.9}, "bader_charge_e": -1.07, "bader_charges_e": {"Mo1": 1.09, "N2": -1.16, "H3": 0.55, "O4": -1.12, "H5": 0.55, "O6": -0.97}, "work_function_eV": {"clean": 4.15, "with_it": 4.62}, "d_band_centre_of_the_bonded_atoms_when_clean_eV": -0.3, "largest_move_of_a_slab_atom_Å": 0.27, "wavenumbers_cm-1": "1240i 61 131 146 179 224 244 257 376 442 472 557 607 659 757 1145 1554 3686", "structure_Å": "Mo1 0.00 0.00 1.48; N2 1.42 1.38 1.78; H3 1.11 1.05 2.96; O4 0.22 0.38 3.57; H5 0.50 -0.37 4.13; O6 -1.32 -1.34 1.75; Mo(s) 1.57 1.53 -0.08; Mo(s) -1.47 -1.48 -0.22; Mo(s) -1.39 1.46 -0.23; Mo(s) 1.47 -1.42 -0.23"}}, "run_times": ["a search for a fragment's poses with the learned potential PET-MAD (114 atoms): 1,010 s on 16 vCPUs (AMD EPYC).", "a search for a step's saddles with the learned potential PET-MAD (114 atoms): 1,396 s on 16 vCPUs (AMD EPYC).", "rev-vdW-DF2 search for a saddle and its ends in our DFT code, with the learned potential PET-MAD choosing the steps (114 atoms): 920 s on 16 vCPUs (AMD EPYC).", "rev-vdW-DF2 relaxation of a slab in our DFT code (108 atoms): 56 s on 16 vCPUs (AMD EPYC).", "rev-vdW-DF2 single point on a slab in our DFT code, with a search for lower electronic states, 3 runs (108 to 114 atoms): 31 to 1,487 s each on 16 vCPUs (AMD EPYC, Intel Xeon).", "r²SCAN+rVV10 single point on a slab in our DFT code, with a search for lower electronic states, 2 runs (108 to 114 atoms): 227 to 232 s each on 16 vCPUs (AMD EPYC).", "optB88-vdW single point on a slab in our DFT code, with a search for lower electronic states, 2 runs (108 to 114 atoms): 81 to 95 s each on 16 vCPUs (AMD EPYC, Intel Xeon).", "RPBE single point on a slab in our DFT code, with a search for lower electronic states, 2 runs (108 to 114 atoms): 91 to 122 s each on 16 vCPUs (Intel Xeon).", "searches for saddles and their ends with a learned potential, and not DFT (114 atoms): 20 s on one shared H100.", "rev-vdW-DF2 force constants of an adsorbate by finite differences in our DFT code (114 atoms): 1,007 s on 16 vCPUs (AMD EPYC)."]}